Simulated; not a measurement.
{"formula": "Co3Ni", "space_group": "P2_1/m", "property": "magnetic ground state among collinear orders", "method": {"name": "r²SCAN", "program": "dft", "known_error": "On metals of V to Ni other than oxides and halides in our tests, it told rightly whether a magnet has a net moment or is an antiferromagnet in 82 of 96, made strong magnets' net moments 14% too large on average, and gave moments to 13 of 22 that have no magnetic order. Its competing phases and elements may have used one too. Put on one zero, their energies agreed within 0.13 meV per atom in nine of ten, but about one magnetic run in fifty ended in another state."}, "notes": ["The moments are spins alone, and a site's is that within a sphere whose radius is about 0.4 of its atom's shortest bond.", "A label such as Co1 counts that element's sites, in the structure's order.", "Moments that are too large can reverse the polarisation's sign, as they do in iron.", "r²SCAN puts the magnetic metals Cr, Fe and Co too low in energy beside many of their compounds, so one that has been made can seem unstable, most of all where that element is among its competing phases.", "In our tests r²SCAN made most magnetic metals' net moments too large, a few by over half. A weak moment can be several times too large, and even a large one may not be real."], "caution": "Some of these results are doubtful; see the notes after them.", "values": {"magnetic_order": "ferromagnetic", "kind_of_order_is_decided_in_this_method": true, "net_moment_μB_per_formula_unit": 6.04, "magnetisation_T": 1.66, "site_moments_μB": {"Co1": 1.94, "Co2": 1.94, "Co3": 1.89, "Ni": 0.76}, "spin_polarisation_at_fermi_level_percent": -57, "list_of_orders": [{"order": "parallel spins", "energy_meV_per_magnetic_atom": 0}, {"order": "spins opposed in all of the Ni–Ni pairs at 2.44 Å, none of the Co1–Co1 pairs at 2.44 Å, none of the Co2–Co3 pairs at 2.45 Å and none of the Co3–Co3 pairs at 2.46 Å (0.4 μB on Ni)", "energy_meV_per_magnetic_atom": 129}, {"order": "spins opposed in none of the Ni–Ni pairs at 2.44 Å, all of the Co1–Co1 pairs at 2.44 Å, none of the Co2–Co3 pairs at 2.45 Å and all of the Co3–Co3 pairs at 2.46 Å", "energy_meV_per_magnetic_atom": 166}]}, "structure": {"cell": {"a": 4.282, "b": 3.986, "c": 4.966, "beta": 90.17}, "sites": [["Co", "2e", 0.0794, 0.25, 0.1249], ["Co", "2e", 0.5824, 0.25, 0.3758], ["Co", "2e", 0.5836, 0.25, 0.8744], ["Ni", "2e", 0.0811, 0.25, 0.6226]], "relaxed_in": "r²SCAN", "starting_structure": "a calculated one from the Alexandria database"}, "ground_state": {"method": "r²SCAN", "program": "dft", "energy_above_hull_meV_per_atom": 21}, "notes_on_the_results": {"notes": ["By their coarse meshes of k-points, the list's energies can be several meV off.", "The polarisation is averaged over about 0.1 eV, and is negative since it favours the minority spin.", "The crystal lies 21 meV per atom above another structure of this formula, one from the Materials Project in space group P6_3/mmc.", "This is the lowest state found from 40 collinear starts. The list's distances and energies, per Co or Ni atom, are from rougher runs with fewer k-points, on the structure relaxed from parallel spins. With the two compared states relaxed and with the full k-points, the best other state lies 114 meV per Co or Ni atom higher. The list leaves out further states, from +166 up."]}}